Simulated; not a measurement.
{"formula": "KVO3", "space_group": "Pbcm", "property": "relaxed structure and ground state", "method": {"name": "PBEsol", "program": "dft", "in_general": "The crystal is relaxed with density functional theory in a plane-wave PAW code, using PBEsol, a GGA functional, with spin. DFT starts from a learned potential's guess (PET-MAD or PET-OMat) where that lies near the starting structure, and from the starting structure too where the guess goes far. A few collinear magnetic orders are tried wherever a moment survives, and the relaxation keeps the starting symmetry unless such an order lowers it. All this is at 0 K, for perfectly ordered crystals, without zero-point energy, spin–orbit coupling, a Hubbard U or long-range dispersion forces."}, "structure": {"cell": {"a": 5.175, "b": 10.643, "c": 5.669}, "sites": [["K", "4d", 0.0627, 0.104, 0.25], ["V", "4d", 0.4765, 0.8392, 0.25], ["O", "4c", 0.4124, 0.25, 0], ["O", "4d", 0.1585, 0.8511, 0.25], ["O", "4d", 0.3926, 0.4791, 0.25]], "relaxed_in": "PBEsol", "starting_structure": "a measured one from the Crystallography Open Database", "before_relaxation": {"space_group": "Pbcm", "cell": {"a": 5.176, "b": 10.794, "c": 5.68}, "sites": [["K", "4d", 0.0643, 0.1046, 0.25], ["V", "4d", 0.4765, 0.8383, 0.25], ["O", "4c", 0.4112, 0.25, 0], ["O", "4d", 0.1602, 0.8514, 0.25], ["O", "4d", 0.3893, 0.4759, 0.25]]}}, "values": {"volume_Å3_per_atom": 15.61, "density_g_per_cm3": 2.94, "formation_energy_eV_per_atom": -2.376, "band_gap_eV": 3.05, "least_direct_gap_eV": 3.07, "magnetic_order": "none"}, "measured": ["Measured at an unlisted temperature: a = 5.176 Å, b = 10.794 Å and c = 5.680 Å (Hawthorne and Calvo, Journal of Solid State Chemistry 22, 157, 1977; COD 1527491). The relaxed volume is 1.6% smaller. In the measured cell, the relaxed fractional coordinates put every atom within 0.04 Å of its measured place."], "notes_on_the_results": {"notes": ["Relaxed KVO₃: space group Pbcm, 20 atoms in the primitive cell, 15.61 Å³ per atom, 2.94 g/cm³", "Neighbours: K has 8 O at 2.71 to 3.12 Å [2 more O at 3.42 Å]. V has 4 O (1 at 1.64, 1 at 1.65 and 2 at 1.80 Å) [VO₄ tetrahedron, uneven bonds, angles 104 to 111°]. O1 has 2 V at 1.80 Å (143° apart) and 2 K at 2.77 Å. O2 has 1 V at 1.65 Å and 4 K (1 at 2.74, 1 at 2.87 and 2 at 3.09 Å). O3 has 1 V at 1.64 Å and 2 K at 2.71 and 3.12 Å. The shortest V–V distance is 3.41 Å, K–V 3.46 Å and K–K 3.65 Å.", "Formation energy: −2.376 eV per atom, from bcc K (space group Im-3m), bcc V (space group Im-3m) and O₂ molecules.", "Magnetism: no moments survive from a start with parallel spins.", "Band gap (PBEsol): 3.05 eV, indirect, from a point near k = (0.5, 0, 0.33) to the zone-boundary point k = (0.5, 0, 0). The least direct gap is 3.07 eV, at the zone-boundary point k = (0.5, 0, 0). Here k is in the reciprocal axes of the conventional cell."]}, "run_times": {"this_calculation": ["PBEsol single point, 2 runs (20 atoms): 12 s (36 k-points, spin-polarised) and 14 s (144 k-points) on 4 vCPUs (AMD EPYC).", "PBEsol relaxation (20 atoms, 36 k-points, 8 steps): 19 s on 4 vCPUs (AMD EPYC).", "PBEsol single point with band energies (20 atoms, 36 k-points, bands at 73 k-points): 8 s on 16 vCPUs (Intel Xeon).", "PBEsol single point with band energies (20 atoms, 36 k-points, bands at 11 k-points): 9 s on 4 vCPUs (AMD EPYC).", "Together these used 5.7 vCPU-minutes."]}}